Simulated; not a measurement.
{"formula": "ZnAl2GeN4", "space_group": "I-42m", "property": "second-order optical susceptibility", "method": {"name": "r²SCAN perturbation theory to third order, for the electrons at low frequency with the ions held", "program": "The DFT code, with our own scripts for the figures over directions", "known_error": "In our tests on 17 crystals with gaps over 1.5 eV in r²SCAN, a main entry was typically 15% from the one measured with infrared light and at worst 3 times it, in NaNO₂, and small entries were far rougher."}, "notes": ["The response has local fields but no excitons, and keeps r²SCAN's own gap, which is about 3.4 eV on its k-mesh, though a mesh can miss the band edges.", "d is half of χ⁽²⁾, in Voigt's notation with x, y and z along a, b and c. Symmetry, and Kleinman's at low frequency, gives the entries that aren't listed, and all change sign in the inverted crystal.", "A powder's d is Kurtz and Perry's root mean square over orientations, which ignores phase matching. The largest d is a size, without its sign.", "Miller's ratio is the powder's d over the cube of the mean linear susceptibility.", "A direction in square brackets is a lattice vector's.", "The remaining notes are on the crystal's structure and ground state.", "The gap in r²SCAN is typically 20 to 30% too narrow, by our tests."], "values": {"powder_d_pm_per_V": 1.95, "largest_d_with_pump_and_harmonic_polarised_alike_pm_per_V": 2.66, "light_polarised_for_that_d": "along [221]", "d_pm_per_V": {"d14": -2.3}, "refractive_indices_for_light_polarised": {"across c": 2.204, "along c": 2.202}, "miller_ratio_pm_per_V": 0.034}, "structure": {"cell": {"a": 4.462, "c": 8.725}, "sites": [["Zn", "2a", 0, 0, 0], ["Al", "4d", 0, 0.5, 0.25], ["Ge", "2b", 0, 0, 0.5], ["N", "8i", 0.2334, 0.2334, 0.3693]], "relaxed_in": "r²SCAN", "starting_structure": "a calculated one from the Alexandria database"}, "ground_state": {"method": "r²SCAN", "program": "dft", "energy_above_hull_meV_per_atom": 9, "magnetic_order": "none"}, "run_times": {"this_property": ["r²SCAN DFPT Raman tensors and χ⁽²⁾ with their ground state (8 atoms, 4×4×4 k-mesh, 6×6×6 k-mesh for the density and further k-points of its own for the field's response): 21 s on 16 vCPUs (AMD EPYC)."]}}